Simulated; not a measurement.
{"formula": "YInGa2Cl6", "space_group": "R3", "property": "relaxed structure and formation energy", "method": {"name": "r²SCAN+rVV10", "program": "dft"}, "notes": ["A learned potential took the relaxation's first steps, and DFT finished it. No distortion of lower symmetry was looked for, except any that an order of spins or orbitals brings, so the crystal may be unstable against one.", "The hull is built from a list of measured and predicted phases of these elements, in the same method. Most of those were relaxed by a learned potential and then loosely by DFT, which in a few left the potential's cell as it was.", "In our tests the cohesive energies of 22 transition metals missed by 0.4 eV per atom on average, and a compound carries its elements' errors in proportion.", "A label such as Ga1 counts that element's sites, in the structure's order.", "Our list of phases has no other structure of this formula, so none was compared.", "The gap of a halide in r²SCAN+rVV10 is typically 25 to 35% too narrow, by our tests."], "caution": "Some of these results are doubtful; see the notes after them.", "values": {"formation_energy_eV_per_atom": -1.546, "energy_above_hull_meV_per_atom": 132, "cohesive_energy_eV_per_atom": 3.64, "band_gap_eV": 3.18, "gap_is_direct": false, "least_direct_gap_eV": 3.33, "density_g_per_cm3": 3.24, "volume_Å3_per_atom": 28.52, "magnetic_order": "none", "dimensions_of_bonding": 3, "is_polar": true, "nearest_neighbours_Å": {"Y–Cl": 2.63, "Ga–Cl": 2.8, "In–Cl": 3.02}, "neighbours": {"Y": "6 Cl (3 at 2.63 and 3 at 2.67 Å) [YCl₆ octahedron, angles 80 to 100°]", "In": "6 Cl (3 at 3.02 and 3 at 3.27 Å)", "Ga1": "6 Cl (3 at 2.80 and 3 at 3.16 Å)", "Ga2": "6 Cl (3 at 2.98 and 3 at 3.06 Å)", "Cl1": "1 Y at 2.63 Å, 2 Ga at 2.98 and 3.16 Å and 1 In at 3.27 Å", "Cl2": "1 Y at 2.67 Å, 2 Ga at 2.80 and 3.06 Å and 1 In at 3.02 Å"}, "shortest_distances_of_other_pairs_Å": {"Y–Ga": 3.77, "In–Ga": 3.84}, "lowest_mixture_of_other_formulas": [{"formula": "InGaCl4", "space_group": "P2/c", "share_of_atoms": 0.4, "formation_energy_eV_per_atom": -1.314, "structure_is_by_analogy": true}, {"formula": "Y2InCl7", "space_group": "Pnma", "share_of_atoms": 0.333, "formation_energy_eV_per_atom": -2.375, "structure_is_from": "the Materials Project"}, {"formula": "YCl3", "space_group": "Cmcm", "share_of_atoms": 0.133, "formation_energy_eV_per_atom": -2.705, "structure_is_from": "our own calculations"}, {"formula": "Ga", "share_of_atoms": 0.133}], "energy_above_that_mixture_meV_per_atom": 132}, "structure": {"cell": {"a": 7.7, "c": 16.666}, "sites": [["Y", "3a", 0, 0, 0], ["In", "3a", 0, 0, 0.4569], ["Ga", "3a", 0, 0, 0.2265], ["Ga", "3a", 0, 0, 0.7024], ["Cl", "9b", 0.0729, 0.3364, 0.5928], ["Cl", "9b", 0.0864, 0.6851, 0.7743]], "relaxed_in": "r²SCAN+rVV10", "before_relaxation": {"source": "a calculated one from the Alexandria database", "space_group": "R3", "cell": {"a": 7.527, "c": 19.963}, "sites": [["Y", "3a", 0, 0, 0], ["In", "3a", 0, 0, 0.4881], ["Ga", "3a", 0, 0, 0.1964], ["Ga", "3a", 0, 0, 0.6875], ["Cl", "9b", 0.048, 0.3544, 0.5981], ["Cl", "9b", 0.0637, 0.678, 0.7532]]}}, "notes_on_the_results": {"notes": ["The crystal's relaxation moved far from the starting structure.", "Through its 6 Cl, Y shares a face with 1 Ga, edges with 3 Ga, and corners with 6 In and 3 Ga. Through its 6 Cl, In shares a face with 1 Ga, edges with 3 Ga, and corners with 6 Y and 3 Ga. Through its 6 Cl, Ga1 shares a face with 1 Y, edges with 3 In, and corners with 3 Y and 6 Ga (Ga–Cl–Ga 110 to 138°). Through its 6 Cl, Ga2 shares a face with 1 In, edges with 3 Y, and corners with 3 In and 6 Ga (Ga–Cl–Ga 110 to 138°).", "The formation energy is relative to hcp Y (ferromagnetic in r²SCAN+rVV10, unlike the real metal; the moments lower that metal by about 40 meV per Y atom), fcc In, α-Ga and Cl₂ molecules.", "The YCl₃ in the mixture lies 29 meV per atom below a measured form, which is in space group C2/m (COD 1528118).", "No moments survive from a start with parallel spins.", "The band gap is indirect, from the zone-boundary point k = (0, 0, 1.5) to a point near k = (0.7, −0.48, 0.7). The least direct gap lies at the zone-boundary point k = (0, 0, 1.5). Here k is in the reciprocal axes of the conventional cell."], "on_the_method": {"known_error": "On compounds with a large volume per atom in our tests, it missed measured formation enthalpies by 0.06 eV per atom and volumes by 1.7% on average. Its competing phases and elements may have used any of our builds. Put on one zero, their energies agreed within 0.13 meV per atom in nine of ten, but about one magnetic run in fifty ended in another state."}}, "run_times": {"relaxation_and_ground_state": ["The learned potential PET-MAD, first guess at the structure, which DFT may not use (10 atoms): 29 s on 4 vCPUs (Intel Xeon).", "r²SCAN+rVV10 single point (10 atoms, 3×3×3 k-mesh, spin-polarised): 14 s on 4 vCPUs (Intel Xeon).", "r²SCAN+rVV10 relaxation (10 atoms, 3×3×3 k-mesh, 11 steps): 25 s on 4 vCPUs (Intel Xeon).", "r²SCAN+rVV10 relaxation, 2 runs (10 atoms, 2 steps): 4 s (50 k-points) and 9 s (162 k-points) on 16 vCPUs (Intel Xeon).", "r²SCAN+rVV10 single point with band energies (10 atoms, 50 k-points, bands at 47 k-points): 9 s on 16 vCPUs (Intel Xeon).", "r²SCAN+rVV10 single point with band energies, 2 runs (10 atoms, 50 k-points): 9 s (bands at 15 k-points) and 12 s (bands at 29 k-points) on 4 vCPUs (AMD EPYC).", "Together these used 12 vCPU-minutes."]}}